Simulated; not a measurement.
{"film": "amorphous Hf₂Si₂O₅N₂", "guest": "Hf", "method": "Plane-wave PAW DFT in our DFT code, at Γ, in fixed periodic cells with one added atom of the guest. Many starts were proposed by a learned potential, and r²SCAN found every structure here, with a cutoff of 330 eV, coarse grids and a held total spin. Energies are single points at those structures, with a free spin and the program's search for lower electronic states, in r²SCAN, r²SCAN+rVV10 and PBEsol at 570 eV, and in HSE06 and DD-PBE0 at 510 eV. (The cutoffs are smooth, and the program's warnings quote their upper ends, 10% higher.) Another method may prefer another site, spin or path than r²SCAN's. DD-PBE0 is PBE0 with 1/ε∞ of exact exchange, here 0.27. A full shell with a wide gap was tested for a magnetic state only in r²SCAN. There is no spin–orbit coupling, and no thermal or zero-point term. A cell's highest filled and lowest empty Kohn–Sham levels are given where they lie at the guest, shifted for its images, which can put them outside the gap.", "cells": "The film is modelled by 6 periodic cells, with no surface, which were chosen from 12 for a low energy, a wide gap and few dangling bonds. First the learned potential PET-MAD-S 1.6 quenched them from the melt at a median rate of about 70 K/ps, with springs to keep hot anions from pairing. r²SCAN, in an earlier build of our DFT code, then aged each by keeping whichever of over 100 local disturbances lowered it, and r²SCAN+rVV10 relaxed it to zero stress. This record uses 2 of them.", "check_against_measurements": "We found no measured energy of solution or charge level to check these against. Ten ions' bonds in silica, two silicate glasses and As₂Se₃ were a mean of 3.7% from those in X-ray absorption, and mostly too long, which missed our mark of 3%. The measured ions have compensating charges nearby, which these lack, and six are in a glass of another composition.", "known_errors": "Cells scatter by a median 0.14 eV, and in 10 trials another seed's first search moved the stablest energy by a mean of 0.15 eV (each about 6% of a typical one), and at worst by 0.65 eV. In cells four times as large, 9 energies at charge +1 moved by a mean of 0.02 eV (about 1%), 16 at +2 by 0.10 eV (2%), and 10 at higher charges by 0.25 eV (5%), and at worst by 0.53 eV. About a tenth of charged sites have a potential that is centred away from the guest, and can be further off. VASP's r²SCAN, at the same structures, differed from 21 energies of solution by a mean of 0.04 eV (1.5%). A search twice as hard found a site over 0.1 eV lower for 16 of 81 charges, and ended that much higher for 3. Real films have rarer and deeper sites, and other defects, than a few small cells do, and their density may differ.", "film_alone": {"atoms_in_a_cell": {"Hf": 20, "N": 20, "O": 50, "Si": 20}, "density_g_per_cm3": 6.31, "r²SCAN_permittivity_at_Γ_as_a_median_of_three_cells": {"static": 11.9, "optical": 3.76}, "gap_at_Γ_eV": {"r²SCAN": 3.48, "r²SCAN+rVV10": 3.44, "PBEsol": 3.03, "HSE06": 4.38, "DD-PBE0": 5.3}}, "definitions": "An energy of solution is that of moving one atom from its own crystal (hcp Hf, relaxed in each semilocal method on a dense mesh), or from the vacuum, to the lowest site found in a cell. Any electrons go to or from the middle of that method's gap. A real contact sets another Fermi level, and each eV higher adds the charge × 1 eV, so a negative energy needn't mean that the metal dissolves. A charge is the whole cell's, and needn't be the guest's oxidation state. Its images are corrected by Kumagai and Oba's scheme. Charges from 0 to +4 were tried. A learned potential relaxed over 100 starts in a cell, in its voids and its bonds, and at each charge r²SCAN relaxed the lowest few and some others. The guest replaces no atom, so a slow reaction with the film could end lower. A charge has values only if r²SCAN leaves no loose electron, hole or spin in the film in at least half of the cells, though the film's own bonds may take up or give a pair of electrons. A level under 0 or over the gap lies in a band. Two of the film's atoms count as bonded up to 0.33 Å over their covalent radii's sum, unless both are Si, Ge, B or P and they share two or more N, O or C neighbours. A bond is listed as broken or made only if their distance also changes by over 0.5 Å, and a metal's contacts with metals, Si or Ge aren't listed.", "stablest_charge_at_mid-gap": {"r²SCAN": "+4", "r²SCAN+rVV10": "+4", "PBEsol": "+4", "HSE06": "+4", "DD-PBE0": "+4"}, "its_mean_energy_of_solution_eV": {"from_its_crystal": {"r²SCAN": -2.91, "r²SCAN+rVV10": -3.18, "PBEsol": -2.78}, "from_the_free_atom": {"r²SCAN": -9.28, "r²SCAN+rVV10": -9.87, "PBEsol": -9.84, "HSE06": -9.53, "DD-PBE0": -9.68}}, "references'_moments_μB": {"the_free_atom": 2.0}, "mean_charge_levels_over_the_valence_edge_eV": {"r²SCAN": {"+4/+2": 2.03}, "r²SCAN+rVV10": {"+4/+2": 2.0}, "PBEsol": {"+4/+2": 1.7}, "HSE06": {"+4/+2": 2.67}, "DD-PBE0": {"+4/+2": 3.17}}, "methods_agree_on": {"the_stablest_charge": true, "the_sign_from_its_crystal": true, "the_sign_from_the_free_atom": true}, "by_charge": {"+2": {"mean_from_its_crystal_eV": {"r²SCAN": -2.34, "r²SCAN+rVV10": -2.63, "PBEsol": -2.4}, "mean_from_the_free_atom_eV": {"r²SCAN": -8.7, "r²SCAN+rVV10": -9.31, "PBEsol": -9.46, "HSE06": -8.56, "DD-PBE0": -8.64}, "r²SCAN_lowest_sites": {"cell 1": {"from_its_crystal_eV": -2.41, "charge_correction_in_that_eV": 0.49, "film's_bonds_changed": {"broken": {"Hf–O": 6, "Hf–N": 2, "Si–N": 1, "Si–O": 2}, "made": {"Hf–O": 5, "Hf–N": 1, "Si–N": 1, "Si–O": 2}}, "neighbours_Å": "O 1.99, O 2.06, N 2.06, O 2.08, N 2.19, N 3.04", "guest's_Bader_charge_e": 2.65, "cell's_moment_μB": 0, "atoms_within_3.6_Å_of_the_guest_xyz": "O 0.87 1.78 -0.13; O -1.46 0.27 1.43; N -0.86 -0.15 -1.87; O 1.98 -0.39 -0.51; N 0.23 -1.83 1.18; N 1.64 0.12 2.55; O -2.43 -1.90 -0.02; Si 1.03 -1.47 2.68; Hf 3.02 1.42 -0.10; O -0.06 2.37 2.37; Hf -2.62 -1.12 -1.78; Hf -2.02 -1.68 2.12; Si -0.24 0.12 -3.42; Si 3.08 -1.54 -0.86; Si -0.11 -3.47 0.77"}, "cell 2": {"from_its_crystal_eV": -2.26, "charge_correction_in_that_eV": 0.68, "film's_bonds_changed": {"broken": {"Hf–O": 2, "Si–O": 2}, "made": {"Hf–O": 3, "Si–O": 1}}, "neighbours_Å": "O 2.04, O 2.05, O 2.08, O 2.14, O 2.16, O 2.34, O 2.44, O 2.98", "guest's_Bader_charge_e": 2.68, "cell's_moment_μB": 0, "highest_filled_level": {"over_the_film's_valence_edge_eV": 0.42, "share_on_the_guest": 0.02}, "atoms_within_3.6_Å_of_the_guest_xyz": "O 1.77 -0.24 -0.98; O 1.22 1.37 0.93; O -0.05 1.43 -1.51; O -0.54 -0.21 2.06; O -1.85 -1.11 -0.06; O -1.65 1.56 0.57; O 0.23 -2.35 0.61; Si 1.57 1.02 -2.24; O -0.02 -2.18 -2.04; Hf -1.45 -1.93 1.87; Hf 3.08 0.05 0.71; Hf -0.56 3.17 -0.43; Hf -0.74 1.77 2.71; O 2.31 -0.93 2.26; Si 0.08 -3.30 -0.79; Si -3.16 1.46 -0.24; Si -3.09 -1.21 -1.15; N -3.16 0.46 -1.64"}}}, "+4": {"mean_from_its_crystal_eV": {"r²SCAN": -2.91, "r²SCAN+rVV10": -3.18, "PBEsol": -2.78}, "mean_from_the_free_atom_eV": {"r²SCAN": -9.28, "r²SCAN+rVV10": -9.87, "PBEsol": -9.84, "HSE06": -9.53, "DD-PBE0": -9.68}, "r²SCAN_lowest_sites": {"cell 1": {"from_its_crystal_eV": -3.17, "charge_correction_in_that_eV": 1.83, "film's_bonds_changed": {"broken": {"Hf–O": 6, "Hf–N": 2, "Si–N": 1, "Si–O": 2}, "made": {"Hf–N": 2, "Hf–O": 5, "Si–N": 1, "Si–O": 2}}, "neighbours_Å": "O 1.98, N 2.06, O 2.08, O 2.12, N 2.19, N 2.98", "guest's_Bader_charge_e": 2.66, "cell's_moment_μB": 0, "atoms_within_3.6_Å_of_the_guest_xyz": "O 0.87 1.78 -0.07; N -0.86 -0.18 -1.86; O -1.45 0.28 1.46; O 2.02 -0.36 -0.53; N 0.18 -1.85 1.15; N 1.61 0.09 2.51; O -2.56 -1.91 -0.01; Si 0.98 -1.51 2.65; Hf 2.99 1.45 0.03; Hf -2.09 -1.65 2.10; Hf -2.59 -1.22 -1.84; O -0.04 2.41 2.42; Si -0.26 0.10 -3.42; Si 3.00 -1.60 -0.91; Si -0.19 -3.49 0.75"}, "cell 2": {"from_its_crystal_eV": -2.66, "charge_correction_in_that_eV": 1.72, "film's_bonds_changed": {"broken": {"Hf–O": 12, "Hf–N": 1, "Si–N": 1, "Si–O": 1}, "made": {"Hf–O": 9, "Hf–N": 2, "Si–O": 2}}, "neighbours_Å": "O 1.97, O 2.01, N 2.05, O 2.22, O 2.25, N 2.71", "guest's_Bader_charge_e": 2.7, "cell's_moment_μB": 0, "atoms_within_3.6_Å_of_the_guest_xyz": "O 1.08 -1.12 -1.20; O -1.55 -0.05 -1.28; N 1.05 1.76 -0.20; O -0.94 1.31 1.53; O -0.76 -1.20 1.75; N 2.36 -0.14 1.33; Si 2.49 1.51 0.64; Hf 0.08 3.01 1.23; Si -2.13 -0.99 -2.42; Hf -2.06 0.23 2.77; Si 2.43 -1.91 -1.56; O -1.39 3.28 -0.41"}}}}, "charges_with_no_value": {"0": "In r²SCAN an electron lies in the film, away from the guest, in most or all of the cells.", "+1": "In r²SCAN much of the spin lies in the film, away from the guest, in most or all of the cells.", "+3": "In r²SCAN an electron lies in the film, away from the guest, in most or all of the cells."}, "doubts": ["Some of these results are doubtful; see the notes after them."], "notes_on_the_results": {"doubts": ["At charge +2 in cell 1, in r²SCAN, r²SCAN+rVV10, PBEsol and HSE06, an electron lies in the film, away from the guest."]}, "run_times": ["the guest's starting places, by geometry alone, 2 runs: 10 to 15 s each on 4 vCPUs (AMD EPYC 9755).", "relaxations with a learned potential, and not DFT, 20 runs (111 atoms): 7 to 36 s each on one shared H100.", "relaxations at each charge, in r²SCAN at the searches' cutoff, in our DFT code, 2 runs (111 atoms): 112 to 117 s each on one H100.", "single points in r²SCAN, then r²SCAN+rVV10, then PBEsol, with the search for lower states, in our DFT code, 8 runs (110 to 111 atoms): 100 to 631 s each on 8 vCPUs (AMD EPYC, AMD EPYC 9755).", "single points in HSE06, then DD-PBE0, with the search for lower states, in our DFT code, 2 runs (110 atoms): 17 to 23 s each on one H200.", "relaxations at each charge, in r²SCAN at the searches' cutoff, in our DFT code, 2 runs (111 atoms): 574 to 1,512 s each on 4 vCPUs (AMD EPYC 9755).", "relaxations of the film with the guest taken out, in r²SCAN at the searches' cutoff, in our DFT code, 2 runs (110 atoms): 353 to 1,499 s each on 4 vCPUs (AMD EPYC 9755).", "single points in r²SCAN, with the search for lower states, in our DFT code, 2 runs (110 atoms): 169 to 353 s each on 8 vCPUs (AMD EPYC 9755).", "single points in HSE06, then DD-PBE0, with the search for lower states, in our DFT code, 6 runs (111 atoms): 16 to 44 s each on one H100.", "the free atom in r²SCAN, in our DFT code (1 atoms): 132 s on 8 vCPUs (AMD EPYC).", "the free atom in r²SCAN+rVV10, in our DFT code (1 atoms): 177 s on 8 vCPUs (AMD EPYC).", "the free atom in PBEsol, in our DFT code (1 atoms): 54 s on 8 vCPUs (AMD EPYC).", "the free atom in HSE06, in our DFT code (1 atoms): 108 s on 8 vCPUs (AMD EPYC).", "the free atom in DD-PBE0, in our DFT code (1 atoms): 185 s on 8 vCPUs (AMD EPYC 9755).", "the guest's own crystal, relaxed in r²SCAN, in our DFT code (2 atoms): 23 s on 8 vCPUs (AMD EPYC).", "the guest's own crystal, relaxed in r²SCAN+rVV10, in our DFT code (2 atoms): 26 s on 8 vCPUs (AMD EPYC).", "the guest's own crystal, relaxed in PBEsol, in our DFT code (2 atoms): 13 s on 8 vCPUs (AMD EPYC)."]}